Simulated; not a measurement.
{"material": "amorphous SiO₂/largely crystalline HfO₂ with an oxide layer of 75% Sr and 25% Nb", "family": "dipole layers between amorphous silica and largely crystalline hafnia", "design": {"dopant": "Nb", "codopant": "Sr", "share": 75}, "added_cations_1e14_per_cm2": {"Nb": 1.81, "Sr": 5.44}, "method": "Learned potentials made this structure. NEP89 quenched the two films, and PET-MAD relaxed them, and then, with every mass set to 25 u, melted the middle of the stack at 5000 K, held it at 3200 K for 4.5 ps, cooled it to 1400 K in 9 ps and then to 100 K, and relaxed it. r²SCAN at 500 eV (PAW, Γ point, dipole correction) then relaxed it for up to 12 steps, towards 0.12 eV/Å. Atoms tagged 0 stayed where the potentials put them, and those tagged 2 moved as one body. The undoped stacks' and crystalline oxides' values were calculated beforehand in the DFT code, with the same PAW files. A threshold shift is the vacuum step of a blank, which is the same stack with a layer of HfO₂, less this stack's.", "check_against_measurements": "This method missed its check: for six elements, differences between mean shifts were 0.32 V off, where 0.25 was allowed and predicting no change gives 0.44. That supports a large change's direction, and not its size. The other quantities are unchecked. No measured shift was compared for Nb. Measured with Sr alone, in other stacks: the most negative of five caps of unknown dose (Kirsch et al., Applied Physics Letters, 2008), whose shifts were 0.25 to 0.6 V in size (Sivasubramani et al., VLSI Symposium 2007).", "limits": "There is no silicon channel, gate metal or fixed charge, and the layer was put at the interface by hand. The potentials have no explicit long-range electrostatics. PET-MAD's energies favour large dipoles more than r²SCAN's do, so it probably exaggerates differences between layers. The slab's free faces can set its gap. The melt's height is fixed by an assumed volume for each oxide, which the added thickness mostly repeats.", "note": "This is one small glass. Its step scatters from glass to glass by 0.6 to 1.2 V, depending on the layer, so only the mean of many is a prediction. A state's shares are as the DFT code divides it among the atoms, and another division would give other shares.", "zero_of_the_shifts": "The blank only adds HfO₂ to HfO₂, which should shift nothing, yet its vacuum step lies 0.26 ± 0.05 V from that of the stack with no layer, for an unknown cause. So the zero of these shifts is unsure by about that much, and those from the blank were mostly more negative than the measured ones.", "threshold_shift_of_all_cells_V": {"mean": -0.974, "standard_error": 0.083, "cells": 128, "mean_from_the_stack_with_no_layer": -0.709}, "r2SCAN": {"vacuum_step_hafnia_less_silica_eV": -0.226, "slab_gap_eV": 3.483, "highest_filled_state_shares": {"Si": 0.0, "O": 0.95, "Hf": 0.04, "Sr": 0.01, "Nb": 0.0}, "lowest_empty_state_shares": {"Si": 0.01, "O": 0.34, "Hf": 0.06, "Sr": 0.02, "Nb": 0.59}, "threshold_shift_V": -2.176, "largest_force_left_eV_per_angstrom": 0.081, "dopants": {"Nb": {"effective_coordination_number": 4.66, "oxygen_bond_angstrom": 1.908, "share_of_its_oxygens_on_Si": 0.1, "share_of_its_oxygens_on_Hf": 0.7}, "Sr": {"effective_coordination_number": 5.37, "oxygen_bond_angstrom": 2.554, "share_of_its_oxygens_on_Si": 0.57, "share_of_its_oxygens_on_Hf": 0.48}}, "Si_O_Si_bridges": 43, "oxygens_on_one_Si": 10, "O_O_bonds": 0}, "structure_from_the_learned_potentials": {"cell_angstrom": [10.5, 10.5, 29.0], "elements": "Si O O O O O Si Si Si O O Si O O O O Si O Si O O Si Si O O O Si O O Si O O Si Si O Si O Si O O Si Si Si O O O O O Si O O O O O O O O O Si O O O Si O Si O Si O O O Si O Hf Hf Hf O O O O O O O O O O O O Hf Hf Hf O O Hf Hf Hf O Hf Hf O Hf Hf O O O O O Hf O O O Hf Hf O Hf O O O Hf O Hf O O O O O O O O Hf O O O O O O Hf Hf Hf O Hf O O O O Sr Nb O O Sr Sr O O Sr O O O O Sr O Sr O O Nb", "tags": "1110001011101001010110000001010001111000110010010101001010110110100101012222112221122111111211222121212111221111211122122111122222122121222111221111111111111111111", "positions_angstrom": [[9.651, 5.338, 11.383], [9.057, 5.32, 9.84], [4.184, 8.69, 12.268], [1.648, 9.165, 5.571], [3.771, 7.743, 5.193], [7.476, 1.032, 5.834], [2.904, 1.97, 13.078], [8.667, 5.42, 8.247], [8.565, 1.062, 10.631], [1.576, 8.482, 12.128], [7.624, 2.404, 10.102], [5.131, 8.196, 5.98], [0.765, 6.971, 14.159], [7.151, 5.95, 8.127], [3.136, 3.356, 7.136], [5.499, 6.615, 11.227], [9.757, 3.975, 6.225], [8.507, 1.069, 12.225], [4.71, 3.02, 7.108], [3.346, 5.128, 11.443], [2.044, 4.181, 9.374], [0.182, 9.459, 6.187], [2.316, 7.725, 5.889], [6.136, 0.165, 7.856], [9.752, 8.157, 5.85], [8.655, 4.036, 7.413], [6.038, 0.501, 6.296], [9.845, 9.093, 13.398], [9.465, 2.635, 5.42], [2.092, 4.169, 11.006], [4.958, 1.707, 6.17], [1.26, 6.576, 5.47], [10.224, 6.617, 6.035], [2.761, 9.268, 12.935], [2.654, 0.362, 12.682], [5.977, 2.584, 9.997], [7.504, 6.325, 14.126], [5.891, 5.716, 7.138], [1.317, 1.88, 8.438], [0.708, 3.971, 6.942], [6.23, 10.349, 9.468], [4.91, 5.17, 11.775], [0.189, 0.71, 8.597], [9.818, 6.382, 7.606], [6.347, 4.003, 15.131], [0.458, 9.828, 7.763], [9.933, 0.17, 5.471], [5.514, 1.044, 10.362], [9.016, 1.282, 6.187], [2.352, 2.731, 11.68], [6.062, 6.858, 5.964], [10.126, 0.814, 10.128], [9.345, 1.273, 7.808], [4.539, 5.926, 8.03], [3.494, 7.64, 9.849], [2.402, 7.455, 7.499], [8.82, 4.481, 12.432], [9.585, 5.311, 5.296], [0.268, 7.868, 12.904], [4.405, 2.362, 13.474], [4.741, 8.423, 7.551], [2.711, 8.926, 14.503], [6.203, 5.603, 14.676], [5.104, 2.772, 8.653], [4.665, 7.99, 10.896], [5.697, 9.625, 5.474], [1.774, 3.389, 8.007], [0.713, 4.858, 11.447], [5.662, 4.224, 6.538], [5.652, 3.842, 11.048], [3.788, 7.325, 8.306], [5.693, 8.957, 10.106], [4.407, 4.427, 23.367], [7.907, 9.68, 23.385], [6.156, 1.763, 22.27], [7.907, 0.648, 21.993], [2.667, 7.214, 20.131], [6.316, 1.542, 16.467], [6.158, 8.385, 23.754], [4.408, 3.174, 21.782], [7.91, 8.429, 21.8], [9.568, 7.377, 20.197], [7.106, 9.051, 15.196], [6.154, 5.574, 23.8], [6.153, 0.328, 23.806], [4.518, 10.015, 18.044], [6.26, 4.575, 19.723], [1.368, 8.01, 16.003], [4.394, 8.651, 19.71], [6.094, 6.004, 18.216], [9.92, 9.718, 19.357], [4.407, 0.647, 21.985], [2.662, 5.967, 18.265], [1.038, 3.43, 19.491], [4.406, 9.681, 23.382], [0.906, 0.648, 21.986], [0.906, 4.428, 23.373], [8.098, 3.592, 19.732], [4.409, 8.427, 21.799], [6.046, 0.789, 18.477], [7.905, 4.427, 23.371], [9.601, 1.954, 20.123], [2.656, 0.331, 23.803], [8.039, 2.207, 18.184], [6.134, 9.78, 19.967], [4.428, 4.744, 17.966], [2.658, 7.017, 22.28], [9.653, 3.135, 23.746], [6.058, 2.015, 20.067], [0.919, 1.73, 18.108], [4.372, 3.426, 19.631], [0.849, 8.324, 19.716], [9.66, 8.387, 23.756], [7.854, 8.568, 19.686], [9.791, 4.484, 19.608], [2.662, 1.995, 20.082], [7.907, 5.902, 21.987], [9.656, 1.766, 22.274], [2.732, 6.64, 16.262], [9.658, 7.018, 22.281], [2.658, 5.576, 23.8], [1.937, 9.763, 16.959], [2.54, 9.712, 19.741], [2.705, 4.574, 19.944], [1.548, 4.369, 17.732], [2.658, 3.136, 23.738], [0.902, 3.175, 21.788], [9.658, 0.33, 23.807], [2.657, 1.764, 22.269], [7.906, 3.175, 21.785], [4.461, 7.317, 18.226], [9.656, 5.576, 23.8], [0.908, 5.9, 21.986], [4.214, 2.041, 18.056], [0.907, 8.426, 21.799], [9.625, 0.852, 18.332], [0.906, 9.682, 23.381], [6.157, 7.018, 22.279], [6.155, 3.133, 23.74], [2.666, 0.596, 18.323], [6.253, 7.225, 20.077], [7.535, 7.633, 17.846], [4.408, 5.9, 21.982], [2.657, 8.388, 23.753], [9.618, 5.325, 14.79], [8.373, 8.931, 16.486], [1.079, 7.332, 18.023], [5.625, 6.295, 15.996], [6.996, 2.824, 13.012], [7.669, 8.387, 12.799], [9.736, 7.744, 16.095], [7.574, 4.629, 17.477], [4.618, 8.503, 16.029], [9.76, 6.94, 11.92], [9.494, 0.018, 16.374], [1.894, 2.321, 14.304], [5.187, 5.263, 13.371], [10.324, 0.935, 14.119], [7.784, 10.291, 9.938], [3.607, 3.469, 15.808], [7.763, 10.104, 18.135], [8.834, 2.822, 15.237], [7.447, 3.018, 16.414]]}, "structure_after_r2SCAN": {"cell_angstrom": [10.5, 10.5, 29.0], "elements": "Si O O O O O Si Si Si O O Si O O O O Si O Si O O Si Si O O O Si O O Si O O Si Si O Si O Si O O Si Si Si O O O O O Si O O O O O O O O O Si O O O Si O Si O Si O O O Si O Hf Hf Hf O O O O O O O O O O O O Hf Hf Hf O O Hf Hf Hf O Hf Hf O Hf Hf O O O O O Hf O O O Hf Hf O Hf O O O Hf O Hf O O O O O O O O Hf O O O O O O Hf Hf Hf O Hf O O O O Sr Nb O O Sr Sr O O Sr O O O O Sr O Sr O O Nb", "tags": "1110001011101001010110000001010001111000110010010101001010110110100101012222112221122111111211222121212111221111211122122111122222122121222111221111111111111111111", "positions_angstrom": [[9.649, 5.166, 11.327], [9.063, 5.192, 9.794], [4.193, 8.551, 12.251], [1.648, 9.165, 5.571], [3.771, 7.743, 5.193], [7.476, 1.032, 5.834], [2.904, 1.795, 12.828], [8.667, 5.42, 8.247], [8.567, 0.96, 10.585], [1.575, 8.292, 11.92], [7.638, 2.314, 10.077], [5.131, 8.196, 5.98], [0.752, 6.743, 13.928], [7.151, 5.95, 8.127], [3.136, 3.356, 7.136], [5.523, 6.524, 11.126], [9.757, 3.975, 6.225], [8.47, 0.875, 12.166], [4.71, 3.02, 7.108], [3.344, 5.067, 11.376], [2.026, 4.244, 9.319], [0.182, 9.459, 6.187], [2.316, 7.725, 5.889], [6.136, 0.165, 7.856], [9.752, 8.157, 5.85], [8.655, 4.036, 7.413], [6.038, 0.501, 6.296], [9.865, 8.92, 13.212], [9.465, 2.635, 5.42], [2.105, 4.104, 10.937], [4.958, 1.707, 6.17], [1.26, 6.576, 5.47], [10.224, 6.617, 6.035], [2.702, 9.13, 12.755], [2.621, 0.204, 12.394], [5.998, 2.523, 9.963], [7.53, 6.091, 13.955], [5.891, 5.716, 7.138], [1.317, 1.88, 8.438], [0.708, 3.971, 6.942], [6.24, 10.293, 9.447], [4.91, 5.09, 11.686], [0.189, 0.71, 8.597], [9.818, 6.382, 7.606], [6.303, 3.802, 14.919], [0.458, 9.828, 7.763], [9.933, 0.17, 5.471], [5.53, 0.988, 10.338], [9.016, 1.282, 6.187], [2.419, 2.616, 11.445], [6.062, 6.858, 5.964], [10.139, 0.765, 10.12], [9.345, 1.273, 7.808], [4.539, 5.926, 8.03], [3.491, 7.631, 9.84], [2.402, 7.455, 7.499], [8.821, 4.274, 12.337], [9.585, 5.311, 5.296], [0.269, 7.688, 12.716], [4.408, 2.15, 13.238], [4.741, 8.423, 7.551], [2.559, 8.847, 14.322], [6.216, 5.407, 14.514], [5.104, 2.772, 8.653], [4.694, 7.912, 10.865], [5.697, 9.625, 5.474], [1.774, 3.389, 8.007], [0.712, 4.7, 11.436], [5.662, 4.224, 6.538], [5.677, 3.779, 10.995], [3.788, 7.325, 8.306], [5.723, 8.898, 10.098], [4.325, 4.106, 23.026], [7.826, 9.358, 23.045], [6.075, 1.441, 21.93], [7.825, 0.326, 21.652], [2.576, 6.918, 19.788], [6.243, 1.311, 16.14], [6.077, 8.064, 23.414], [4.326, 2.853, 21.442], [7.829, 8.107, 21.459], [9.493, 7.082, 19.857], [7.006, 8.821, 14.902], [6.073, 5.253, 23.459], [6.072, 0.007, 23.466], [4.402, 9.749, 17.715], [6.174, 4.275, 19.433], [1.268, 7.775, 15.769], [4.299, 8.383, 19.395], [6.036, 5.746, 17.954], [9.817, 9.418, 19.036], [4.325, 0.325, 21.644], [2.604, 5.694, 17.957], [0.963, 3.147, 19.157], [4.325, 9.36, 23.042], [0.825, 0.327, 21.645], [0.825, 4.107, 23.032], [8.031, 3.31, 19.421], [4.328, 8.105, 21.458], [5.95, 0.505, 18.144], [7.824, 4.105, 23.03], [9.518, 1.658, 19.797], [2.575, 0.01, 23.462], [7.97, 1.917, 17.885], [6.04, 9.49, 19.62], [4.374, 4.484, 17.66], [2.577, 6.696, 21.939], [9.572, 2.814, 23.405], [5.977, 1.716, 19.728], [0.831, 1.464, 17.788], [4.313, 3.15, 19.316], [0.765, 8.038, 19.384], [9.578, 8.066, 23.415], [7.796, 8.294, 19.372], [9.729, 4.191, 19.278], [2.578, 1.697, 19.753], [7.826, 5.581, 21.646], [9.574, 1.444, 21.934], [2.694, 6.445, 15.97], [9.577, 6.697, 21.94], [2.577, 5.254, 23.46], [1.737, 9.498, 16.774], [2.457, 9.432, 19.455], [2.627, 4.281, 19.615], [1.492, 4.089, 17.386], [2.576, 2.814, 23.397], [0.821, 2.854, 21.448], [9.576, 0.009, 23.466], [2.575, 1.443, 21.928], [7.825, 2.854, 21.445], [4.391, 7.053, 17.931], [9.575, 5.254, 23.46], [0.827, 5.578, 21.646], [4.136, 1.776, 17.737], [0.826, 8.104, 21.458], [9.554, 0.565, 18.03], [0.825, 9.36, 23.041], [6.076, 6.696, 21.938], [6.074, 2.812, 23.399], [2.583, 0.34, 18.058], [6.196, 6.932, 19.757], [7.482, 7.375, 17.541], [4.327, 5.579, 21.641], [2.575, 8.066, 23.412], [9.635, 5.076, 14.696], [8.282, 8.685, 16.19], [0.968, 6.994, 17.714], [5.634, 6.098, 15.818], [6.967, 2.594, 12.899], [7.688, 8.166, 12.614], [9.645, 7.495, 15.809], [7.55, 4.363, 17.238], [4.538, 8.238, 15.724], [9.733, 6.784, 11.757], [9.4, -0.228, 16.073], [1.884, 2.151, 14.035], [5.124, 5.187, 13.274], [10.332, 0.748, 13.955], [7.81, 10.21, 9.839], [3.599, 3.234, 15.557], [7.678, 9.843, 17.818], [8.794, 2.596, 14.984], [7.407, 2.759, 16.168]]}, "run_times": ["melt and quench of 2 cells with the learned potential PET-MAD, 64 runs (163 atoms): 3,030 to 8,620 s each on 4 vCPUs (AMD EPYC, Intel Xeon).", "r²SCAN relaxation, 128 runs (163 atoms): 146 to 1,236 s each on 16 vCPUs (AMD EPYC, Intel Xeon).", "HSE06 single point, 4 runs (163 atoms): 432 to 804 s each on 16 vCPUs (AMD EPYC)."]}